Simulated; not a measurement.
{"formula": "CH2N4", "space_group": "P1", "property": "refractive index and optical absorption", "method": {"name": "r²SCAN+rVV10 by independent particles, moved to HSE06's gap, without excitons, local fields, phonons or spin–orbit coupling", "program": "dft", "known_error": "In our tests on three crystals of molecules or rare-gas atoms the refractive index was 6 to 9% too high, partly because their relaxed cells are denser than the measured ones."}, "notes": ["Local fields, which are strong in a molecule or a molecular ion, would lower the index most along its bonds, and can halve the birefringence.", "The onsets rest on HSE06's gap, which is too narrow in such crystals, and leave out excitons, which lower a real edge and so take back much of that error, or reverse it. In our two tests, that gap lay 0.3 and 0.4 eV above the measured edge of absorption.", "Coordinates of k are in the reciprocal axes of the conventional cell.", "The remaining notes are on the crystal's structure and ground state.", "In a crystal of molecules, the gap in r²SCAN+rVV10 was typically 35 to 45% narrower than by G₀W₀ in our tests."], "values": {"refractive_index_at_long_wavelengths": 1.67, "electronic_permittivity": 2.78, "refractive_index_at_589_nm": 1.69, "refractive_index_at_589_nm_by_polarisation": {"at 28° from a": 1.45, "at 44° from b": 1.77, "at 4° from c": 1.82}, "birefringence_at_long_wavelengths": 0.361, "birefringence_at_589_nm": 0.377, "abbe_number": 48, "onset_of_direct_absorption_at_1_per_μm_eV": 7.01, "onset_above_band_gap_eV": 0.48, "onset_of_direct_absorption_at_10_per_μm_eV": 7.11, "direct_absorption_at_589_nm_per_μm": 0, "efficiency_of_an_ideal_solar_cell_0.5_μm_thick_by_direct_absorption_percent": 0.0}, "structure": {"cell": {"a": 3.505, "b": 4.674, "c": 4.889, "alpha": 107.9, "beta": 107.6, "gamma": 98.49}, "sites": [["C", "1a", 0, 0, 0], ["H", "1a", 0.1217, 0.1305, 0.4937], ["H", "1a", 0.7945, 0.7685, 0.8949], ["N", "1a", 0.1347, 0.1655, 0.8563], ["N", "1a", 0.1579, 0.1718, 0.3014], ["N", "1a", 0.3786, 0.4423, 0.0782], ["N", "1a", 0.3929, 0.4483, 0.3467]], "relaxed_in": "r²SCAN+rVV10", "starting_structure": "a measured one from the Crystallography Open Database"}, "ground_state": {"method": "r²SCAN+rVV10", "program": "dft", "energy_above_hull_meV_per_atom": 330, "magnetic_order": "none"}, "notes_on_the_results": {"notes": ["Every transition is moved up by 1.27 eV, which makes the least direct gap 6.98 eV, as in HSE06. The band gap in HSE06 is 6.53 eV, and without phonons nothing is absorbed between the two.", "The transition across r²SCAN+rVV10's least direct gap, at the zone-boundary point k = (0.5, 0, −0.5), is weak: its Kane energy 2|p|²/m is 0.03 eV, as a mean over polarisations. The first transition at that point whose mean Kane energy is 1 eV or more lies 0.58 eV higher.", "The polarisations' onsets lie close together: their spread, from where one reaches 1 per μm to where all do, is 0.08 eV.", "Up to 14 eV, the mean ε₂, smoothed by 0.1 eV, has peaks of 3.9 at 7.5 eV, 7.8 at 8.3 eV, 1.7 at 11.6 eV and 3.4 at 13.6 eV.", "The remaining notes are on the crystal's structure and ground state.", "Its volume ends 8% smaller than in the measured structure from which it began. The calculation leaves out thermal and zero-point expansion."]}, "run_times": {"this_property": ["HSE06 single point with band energies (7 atoms, 84 k-points, bands at 7 k-points): 8 s on 16 vCPUs (AMD EPYC).", "r²SCAN+rVV10 single point with independent-particle optics (7 atoms, 240 k-points, 32 bands, k·p interpolation between the k-points): 24 s on 4 vCPUs (AMD EPYC).", "r²SCAN+rVV10 single point with independent-particle optics (7 atoms, 240 k-points, 1 k-point for the optics, 14 empty bands): 19 s on 4 vCPUs (AMD EPYC).", "Together these used 5.0 vCPU-minutes."]}}